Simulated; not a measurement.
{"material": "amorphous SiO₂/largely crystalline HfO₂ with an oxide layer of 75% Al and 25% Ge", "family": "dipole layers between amorphous silica and largely crystalline hafnia", "design": {"dopant": "Ge", "codopant": "Al", "share": 75}, "added_cations_1e14_per_cm2": {"Al": 5.44, "Ge": 1.81}, "method": "Learned potentials made this structure. NEP89 quenched the two films, and PET-MAD relaxed them, and then, with every mass set to 25 u, melted the middle of the stack at 5000 K, held it at 3200 K for 4.5 ps, cooled it to 1400 K in 9 ps and then to 100 K, and relaxed it. r²SCAN at 500 eV (PAW, Γ point, dipole correction) then relaxed it for up to 12 steps, towards 0.12 eV/Å. Atoms tagged 0 stayed where the potentials put them, and those tagged 2 moved as one body. The undoped stacks' and crystalline oxides' values were calculated beforehand in the DFT code, with the same PAW files. A threshold shift is the vacuum step of a blank, which is the same stack with a layer of HfO₂, less this stack's.", "check_against_measurements": "This method missed its check: for six elements, differences between mean shifts were 0.32 V off, where 0.25 was allowed and predicting no change gives 0.44. That supports a large change's direction, and not its size. The other quantities are unchecked. Measured with Al alone, in other stacks: +40 mV for each 10¹⁴/cm² (Suarez-Segovia et al., IEEE Electron Device Letters), and +0.12 V for 0.56 nm of its oxide (Zheng et al., IEEE Transactions on Electron Devices, 2022). No measured shift was compared for Ge.", "limits": "There is no silicon channel, gate metal or fixed charge, and the layer was put at the interface by hand. The potentials have no explicit long-range electrostatics. PET-MAD's energies favour large dipoles more than r²SCAN's do, so it probably exaggerates differences between layers. The slab's free faces can set its gap. The melt's height is fixed by an assumed volume for each oxide, which the added thickness mostly repeats.", "note": "This is one small glass. Its step scatters from glass to glass by 0.6 to 1.2 V, depending on the layer, so only the mean of many is a prediction. A state's shares are as the DFT code divides it among the atoms, and another division would give other shares.", "zero_of_the_shifts": "The blank only adds HfO₂ to HfO₂, which should shift nothing, yet its vacuum step lies 0.26 ± 0.05 V from that of the stack with no layer, for an unknown cause. So the zero of these shifts is unsure by about that much, and those from the blank were mostly more negative than the measured ones.", "threshold_shift_of_all_cells_V": {"mean": 0.224, "standard_error": 0.083, "cells": 125, "mean_from_the_stack_with_no_layer": 0.476}, "r2SCAN": {"vacuum_step_hafnia_less_silica_eV": -1.95, "slab_gap_eV": 3.906, "highest_filled_state_shares": {"O": 0.95, "Si": 0.03, "Hf": 0.0, "Al": 0.02, "Ge": 0.0}, "lowest_empty_state_shares": {"O": 0.44, "Si": 0.0, "Hf": 0.56, "Al": 0.0, "Ge": 0.0}, "threshold_shift_V": 0.449, "largest_force_left_eV_per_angstrom": 0.109, "dopants": {"Al": {"effective_coordination_number": 4.11, "oxygen_bond_angstrom": 1.783, "share_of_its_oxygens_on_Si": 0.5, "share_of_its_oxygens_on_Hf": 0.44}, "Ge": {"effective_coordination_number": 3.95, "oxygen_bond_angstrom": 1.756, "share_of_its_oxygens_on_Si": 0.0, "share_of_its_oxygens_on_Hf": 0.71}}, "Si_O_Si_bridges": 43, "oxygens_on_one_Si": 10, "O_O_bonds": 0}, "structure_from_the_learned_potentials": {"cell_angstrom": [10.5, 10.5, 29.0], "elements": "O Si O O O O Si O O O Si O O O Si O O Si O Si O Si O O O Si O Si Si O Si Si O O O O Si O O O O O Si O O O O O Si Si Si Si O O O O O O O O Si O O Si Si Si O O Si O Si O O Hf O Hf Hf Hf Hf O Hf O Hf Hf O O Hf O Hf O Hf O Hf O O Hf O O O Hf O Hf O O O O O O O O O O Hf O O O O O O O O O O O Hf Hf Hf O Hf O O Hf O O O O Hf O Hf O Hf O O O O O O O O Al Al Al O O Al O O O O Al O O Al Ge Ge", "tags": "010100001001101001000101011101000010001111011110110101011011111010010011112211221221121212112222111112212221122121222111122212211112121112222121111111111111111111111", "positions_angstrom": [[2.121, 7.28, 5.411], [5.981, 9.36, 9.904], [10.264, 1.556, 8.146], [4.258, 9.659, 13.115], [2.691, 8.242, 7.9], [8.355, 8.876, 6.965], [4.831, 10.38, 6.294], [0.05, 10.174, 6.185], [6.582, 9.125, 14.257], [6.27, 8.581, 8.533], [0.687, 0.964, 6.922], [2.144, 9.722, 11.515], [1.604, 2.797, 9.989], [10.127, 7.461, 5.782], [9.976, 6.625, 12.822], [0.096, 8.623, 8.198], [5.405, 4.219, 6.561], [4.742, 5.06, 10.288], [1.073, 3.748, 7.751], [0.381, 2.865, 8.905], [3.674, 9.359, 5.716], [8.983, 2.854, 11.134], [3.021, 3.514, 5.888], [7.228, 9.259, 11.014], [0.8, 4.905, 5.427], [6.151, 1.16, 16.333], [9.987, 6.42, 14.443], [5.609, 10.289, 13.728], [0.868, 6.426, 5.994], [4.375, 3.482, 10.49], [1.425, 3.586, 6.175], [3.498, 0.993, 8.517], [4.831, 1.484, 5.82], [4.603, 10.494, 7.887], [6.146, 0.523, 9.914], [6.742, 6.724, 6.803], [9.913, 8.779, 6.735], [4.023, 2.496, 8.119], [3.424, 1.063, 10.111], [2.681, 2.544, 12.294], [6.776, 4.435, 13.732], [7.641, 3.69, 11.378], [6.857, 8.356, 7.047], [3.242, 5.646, 10.571], [0.841, 5.887, 12.142], [9.607, 3.39, 9.738], [5.882, 5.524, 11.398], [1.055, 6.288, 7.613], [2.096, 6.539, 11.297], [7.206, 4.996, 12.22], [1.317, 7.613, 8.503], [7.444, 3.47, 14.853], [0.813, 2.128, 5.772], [10.152, 8.183, 12.444], [2.126, 0.716, 7.665], [3.0, 7.498, 12.254], [6.371, 0.711, 12.614], [6.137, 9.443, 6.051], [8.496, 1.281, 11.114], [1.387, 7.322, 10.064], [3.528, 8.992, 11.813], [10.054, 3.019, 12.333], [5.311, 0.808, 14.998], [5.452, 5.758, 7.174], [7.143, 0.408, 11.22], [3.242, 7.932, 6.383], [4.287, 6.706, 6.567], [4.578, 8.869, 10.564], [4.372, 2.923, 6.576], [5.309, 5.519, 8.781], [3.06, 2.54, 10.73], [8.512, 5.987, 12.321], [8.167, 2.202, 14.246], [7.929, 4.095, 17.913], [2.565, 3.39, 21.568], [4.315, 4.804, 22.054], [4.112, 4.07, 18.091], [9.482, 1.614, 19.6], [4.315, 10.051, 22.067], [6.069, 5.916, 21.774], [6.096, 6.654, 19.352], [9.564, 3.386, 21.572], [0.815, 4.801, 22.054], [2.678, 6.641, 19.687], [2.839, 5.728, 17.84], [2.565, 0.664, 21.772], [9.546, 6.458, 19.538], [4.314, 8.677, 23.539], [0.898, 9.645, 18.201], [7.811, 3.428, 23.527], [4.203, 9.27, 18.255], [4.345, 2.58, 19.497], [9.566, 2.135, 23.156], [2.564, 8.638, 21.584], [4.311, 3.432, 23.525], [0.816, 10.049, 22.067], [0.554, 2.302, 14.599], [7.961, 5.051, 19.808], [2.665, 0.257, 18.156], [0.791, 2.405, 16.63], [4.439, 10.449, 19.997], [7.817, 4.802, 22.057], [0.814, 6.236, 23.585], [7.576, 10.464, 19.907], [4.316, 0.993, 23.584], [6.062, 3.391, 21.57], [6.062, 8.639, 21.584], [0.919, 10.487, 20.048], [0.719, 2.468, 19.745], [0.816, 0.992, 23.586], [0.818, 3.43, 23.525], [6.043, 5.035, 17.972], [2.565, 7.383, 23.163], [4.232, 5.205, 19.9], [7.82, 6.235, 23.588], [9.565, 0.658, 21.776], [6.067, 0.664, 21.774], [2.365, 8.319, 18.706], [0.865, 5.71, 19.981], [7.816, 7.584, 19.689], [9.519, 0.156, 18.329], [9.566, 5.914, 21.77], [9.563, 8.635, 21.583], [4.315, 6.237, 23.583], [5.96, 1.356, 19.718], [7.814, 10.049, 22.069], [6.065, 2.14, 23.155], [5.396, 0.888, 17.752], [2.471, 1.578, 19.634], [7.581, 2.49, 19.16], [0.625, 0.37, 16.46], [2.566, 2.14, 23.153], [4.458, 7.692, 19.654], [2.564, 5.916, 21.769], [6.164, 8.365, 18.0], [0.988, 8.274, 16.521], [8.128, 9.13, 18.297], [7.815, 0.99, 23.589], [9.567, 7.382, 23.163], [0.815, 8.677, 23.539], [6.067, 7.385, 23.165], [3.82, 4.197, 16.054], [7.81, 8.676, 23.541], [10.006, 8.216, 18.778], [8.907, 8.629, 16.362], [9.304, 5.696, 17.655], [3.796, 8.902, 16.284], [7.406, 0.165, 16.528], [9.287, 10.232, 14.463], [7.885, 9.535, 15.262], [1.092, 2.278, 12.836], [9.615, 1.357, 13.853], [1.393, 9.2, 14.295], [0.299, 0.683, 12.669], [10.469, 9.41, 15.526], [8.392, 4.433, 15.784], [6.594, 2.794, 16.199], [0.884, 4.616, 16.1], [2.661, 6.63, 14.965], [9.825, 5.527, 15.903], [9.627, 2.808, 17.662], [2.39, 2.844, 17.819], [0.798, 9.497, 12.578], [2.42, 8.297, 15.453], [2.516, 5.325, 16.089]]}, "structure_after_r2SCAN": {"cell_angstrom": [10.5, 10.5, 29.0], "elements": "O Si O O O O Si O O O Si O O O Si O O Si O Si O Si O O O Si O Si Si O Si Si O O O O Si O O O O O Si O O O O O Si Si Si Si O O O O O O O O Si O O Si Si Si O O Si O Si O O Hf O Hf Hf Hf Hf O Hf O Hf Hf O O Hf O Hf O Hf O Hf O O Hf O O O Hf O Hf O O O O O O O O O O Hf O O O O O O O O O O O Hf Hf Hf O Hf O O Hf O O O O Hf O Hf O Hf O O O O O O O O Al Al Al O O Al O O O O Al O O Al Ge Ge", "tags": "010100001001101001000101011101000010001111011110110101011011111010010011112211221221121212112222111112212221122121222111122212211112121112222121111111111111111111111", "positions_angstrom": [[2.121, 7.28, 5.411], [5.976, 9.438, 9.847], [10.264, 1.556, 8.146], [4.151, 9.836, 13.005], [2.691, 8.242, 7.9], [8.355, 8.876, 6.965], [4.831, 10.38, 6.294], [0.05, 10.174, 6.185], [6.501, 9.314, 14.113], [6.27, 8.581, 8.533], [0.687, 0.964, 6.922], [2.082, 9.758, 11.327], [1.577, 2.798, 10.021], [10.127, 7.461, 5.782], [9.954, 6.764, 12.718], [0.096, 8.623, 8.198], [5.405, 4.219, 6.561], [4.724, 5.112, 10.273], [1.073, 3.748, 7.751], [0.381, 2.865, 8.905], [3.674, 9.359, 5.716], [8.933, 2.978, 11.054], [3.021, 3.514, 5.888], [7.19, 9.378, 10.997], [0.8, 4.905, 5.427], [6.098, 1.318, 16.169], [9.918, 6.61, 14.338], [5.512, 10.465, 13.595], [0.868, 6.426, 5.994], [4.383, 3.531, 10.473], [1.425, 3.586, 6.175], [3.498, 0.993, 8.517], [4.831, 1.484, 5.82], [4.603, 10.494, 7.887], [6.166, 0.599, 9.78], [6.742, 6.724, 6.803], [9.913, 8.779, 6.735], [4.023, 2.496, 8.119], [3.445, 1.104, 10.114], [2.7, 2.635, 12.285], [6.761, 4.592, 13.631], [7.605, 3.838, 11.267], [6.857, 8.356, 7.047], [3.224, 5.678, 10.577], [0.842, 5.984, 12.147], [9.597, 3.462, 9.667], [5.842, 5.656, 11.357], [1.055, 6.288, 7.613], [2.104, 6.605, 11.292], [7.188, 5.139, 12.124], [1.317, 7.613, 8.503], [7.419, 3.601, 14.72], [0.813, 2.128, 5.772], [10.121, 8.307, 12.296], [2.126, 0.716, 7.665], [3.02, 7.602, 12.195], [6.252, 0.888, 12.47], [6.137, 9.443, 6.051], [8.444, 1.407, 11.07], [1.369, 7.343, 10.058], [3.482, 9.101, 11.705], [9.993, 3.14, 12.261], [5.219, 0.989, 14.858], [5.452, 5.758, 7.174], [7.094, 0.53, 11.132], [3.242, 7.932, 6.383], [4.287, 6.706, 6.567], [4.561, 8.977, 10.492], [4.372, 2.923, 6.576], [5.309, 5.519, 8.781], [3.076, 2.582, 10.721], [8.503, 6.114, 12.2], [8.106, 2.321, 14.108], [7.899, 4.252, 17.742], [2.535, 3.562, 21.373], [4.286, 4.976, 21.859], [4.097, 4.227, 17.881], [9.437, 1.771, 19.402], [4.285, 10.223, 21.872], [6.04, 6.088, 21.578], [6.064, 6.818, 19.144], [9.534, 3.558, 21.377], [0.785, 4.974, 21.859], [2.646, 6.782, 19.482], [2.806, 5.878, 17.636], [2.535, 0.836, 21.576], [9.511, 6.616, 19.367], [4.284, 8.849, 23.344], [0.861, 9.786, 18.014], [7.782, 3.601, 23.331], [4.159, 9.411, 18.07], [4.332, 2.754, 19.307], [9.536, 2.307, 22.961], [2.535, 8.81, 21.389], [4.282, 3.604, 23.33], [0.786, 10.222, 21.872], [0.494, 2.451, 14.467], [7.927, 5.217, 19.633], [2.64, 0.396, 17.937], [0.757, 2.556, 16.477], [4.381, 10.624, 19.809], [7.787, 4.974, 21.862], [0.785, 6.408, 23.39], [7.547, 10.63, 19.726], [4.286, 1.165, 23.389], [6.033, 3.564, 21.375], [6.033, 8.811, 21.389], [0.921, 10.589, 19.859], [0.706, 2.555, 19.553], [0.786, 1.164, 23.39], [0.788, 3.602, 23.329], [6.02, 5.197, 17.779], [2.536, 7.555, 22.968], [4.197, 5.358, 19.698], [7.791, 6.408, 23.392], [9.535, 0.831, 21.581], [6.038, 0.836, 21.578], [2.336, 8.455, 18.509], [0.832, 5.863, 19.798], [7.78, 7.742, 19.52], [9.487, 0.297, 18.166], [9.537, 6.086, 21.574], [9.534, 8.807, 21.387], [4.286, 6.409, 23.388], [5.927, 1.526, 19.534], [7.784, 10.221, 21.874], [6.036, 2.312, 22.959], [5.356, 1.038, 17.586], [2.477, 1.703, 19.423], [7.532, 2.661, 18.986], [0.569, 0.526, 16.304], [2.536, 2.312, 22.958], [4.423, 7.844, 19.482], [2.534, 6.088, 21.574], [6.133, 8.511, 17.823], [0.95, 8.426, 16.333], [8.101, 9.278, 18.126], [7.786, 1.163, 23.394], [9.537, 7.554, 22.968], [0.786, 8.849, 23.344], [6.037, 7.557, 22.97], [3.786, 4.354, 15.854], [7.781, 8.848, 23.345], [9.966, 8.358, 18.588], [8.862, 8.799, 16.188], [9.268, 5.858, 17.487], [3.752, 9.034, 16.104], [7.369, 0.344, 16.336], [9.245, 10.385, 14.28], [7.84, 9.698, 15.082], [1.071, 2.427, 12.724], [9.565, 1.513, 13.659], [1.359, 9.372, 14.122], [0.301, 0.829, 12.518], [10.432, 9.576, 15.344], [8.398, 4.539, 15.638], [6.54, 2.954, 16.052], [0.845, 4.759, 15.938], [2.607, 6.778, 14.779], [9.79, 5.676, 15.761], [9.6, 2.964, 17.533], [2.372, 2.989, 17.642], [0.748, 9.635, 12.41], [2.376, 8.449, 15.261], [2.474, 5.472, 15.892]]}, "run_times": ["melt and quench of 2 cells with the learned potential PET-MAD, 64 runs (165 atoms): 2,256 to 6,742 s each on 4 vCPUs (AMD EPYC, Intel Xeon).", "r²SCAN relaxation, 128 runs (165 atoms): 96 to 715 s each on 16 vCPUs (AMD EPYC, Intel Xeon).", "HSE06 single point, 4 runs (165 atoms): 383 to 537 s each on 16 vCPUs (AMD EPYC)."]}